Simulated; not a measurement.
{"formula": "MgTe", "space_group": "P6_3/mmc", "property": "point defect", "of": {"defect": "F on Te's site"}, "method": {"name": "HSE06 supercell at one k-point, with the atoms held where r²SCAN+rVV10 left them after a search in PBEsol, and corrected for its size", "program": "VASP 6.6.1, with our DFT code for the band gap and the permittivities, and pydefect 0.10.1 for the correction", "known_error": "Twenty donors' levels were 0.13 eV from measured ones on average, but the eight deeper than 0.1 eV were 0.3 off and the worst 1.2."}, "notes": ["Charges from +1 to −1 were calculated, in a supercell of 48 atoms whose images lie 10.8 Å apart. There, at one mean-value k-point, away from Γ, VASP relaxed nine defect structures with PBEsol, and then, with r²SCAN+rVV10, the best at each charge that the defect held. A relaxation stops, often at its first step in the second functional, once it is predicted to gain under 4 meV more in the first or 8 meV in the second, and that gain is counted. One that runs out of steps may have up to 50 meV left. The size correction (after Kumagai and Oba) uses a static permittivity of 16.5 to 19.9 by axis.", "Only the nearest neighbours are listed, so longer bonds may be left out.", "A shallow level's depth isn't the hybrid's own, since the model takes its mass and permittivity from the study in r²SCAN.", "The remaining notes are on the crystal's structure and ground state.", "The gap in r²SCAN+rVV10 is typically 20 to 30% too narrow, by our tests.", "With spin–orbit coupling a gap in r²SCAN+rVV10 is usually too narrow, so it needn't be nearer the real one than the gap without."], "caution": "Some of these results are doubtful; see the notes after them.", "values": {"host_band_gap_eV": 1.51, "stable_charges": [1, 0], "transition_levels": [{"charges": "+1/0", "above_valence_band_eV": 1.5, "below_conduction_band_eV": 0.01, "kind": "shallow donor"}]}, "structure": {"cell": {"a": 4.191, "c": 6.839}, "sites": [["Mg", "2a", 0, 0, 0], ["Te", "2c", "1/3", "2/3", 0.25]], "relaxed_in": "r²SCAN+rVV10", "starting_structure": "a calculated one from the Open Quantum Materials Database"}, "ground_state": {"method": "r²SCAN+rVV10", "program": "our DFT code", "energy_above_hull_meV_per_atom": 23, "magnetic_order": "none"}, "notes_on_the_results": {"notes": ["VASP then ran HSE06 on two of the defect's structures and on the perfect cell, with the atoms held. Those are the states that were stable in r²SCAN or might become so, and the hybrid hasn't tested any other charge. The valence-band top is the perfect cell's highest level, moved by r²SCAN's step from its k-point to the true top, and the gap of 1.5 eV is HSE06's by our DFT code. These values leave out spin–orbit coupling, which narrows the ground state's gap by 0.25 eV.", "As the Fermi level rises through the gap, the defect's charge goes from +1 to 0. (+1/0) is shallow: no deeper state of its electron was found, and a hydrogen-like model with a calculated band mass of 0.29 free-electron masses binds it by roughly 0.013 eV. No negative state was found to be stable in the gap.", "Counting from the valence-band top, the study from r²SCAN+rVV10's energies, in the same gap, has (+1/0) shallow, about 0.013 eV from the conduction-band bottom by a hydrogen-like model.", "At a charge of +1, it has 2 Mg at 1.95 Å, where Te had 6 Mg at 2.96 Å (of which 4 Mg are now 3.69 to 3.81 Å away), and lies 1.0 Å off the site.", "In HSE06 some of the charge is in a band at a charge of 0, so that state is left out.", "At a charge of −1 the extra electrons spread widely from each of the search's usual starting structures that settled in PBEsol, whose conduction band lies too low. So four distorted starting structures were relaxed again at a k-point where that band lies 0.32 eV higher. The lowest structure that kept those electrons localised was relaxed in r²SCAN+rVV10 at the usual k-point, and kept them there too.", "These further numbers aren't settled. A state at a charge of 0 isn't counted, since some of the charge is in a band. If it is counted, then by HSE06's own states, at +1 and 0, (+1/0) lies 0.50 eV inside the conduction band. The energy of so spread an electron depends on the cell. At its one k-point, the perfect crystal's lowest empty level lies 0.81 eV above the conduction-band bottom, and the electron gains up to 0.10 eV by exchange with itself.", "The remaining notes are on the crystal's structure and ground state.", "The crystal lies 23 meV per atom above another structure of this formula, a measured one (COD 1538744) in space group P6_3mc."]}, "run_times": {"this_property": ["Our DFT code, r²SCAN single point, 2 runs (4 atoms): 4 s (144 k-points) and 6 s (486 k-points) on 4 vCPUs (AMD EPYC).", "Our DFT code, r²SCAN single point with band energies, 3 runs (4 atoms): from 3 s (144 k-points, bands at 21 k-points) to 7 s (144 k-points, bands at 65 k-points) on 4 vCPUs (AMD EPYC), summing to 15 s.", "Our DFT code, HSE06 single point with band energies (4 atoms, 196 k-points, bands at 2 k-points): 23 s on 16 vCPUs (AMD EPYC).", "Our DFT code, r²SCAN DFPT Γ-point phonons, permittivity and Born charges with their ground state (4 atoms, 196 k-points, 600-point k-mesh for the density and further k-points of its own for the field's response): 49 s on 4 vCPUs (AMD EPYC).", "pydefect, finite-size charge corrections, 10 runs: 2 to 3 s each on 4 vCPUs, summing to 21 s.", "Its runs, timed or not, include those on the perfect crystal, and the semilocal search for the defect's structures."]}}